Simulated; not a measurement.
{"formula": "MgTa2O6", "space_group": "P321", "property": "refractive index and optical absorption", "method": {"name": "r²SCAN by independent particles, moved to HSE06's gap, without excitons, local fields, phonons or spin–orbit coupling", "program": "dft", "known_error": "In our tests on 54 crystals with direct gaps over 1.2 eV, it missed the refractive index measured below the gap by 3% on average, while Abbe numbers were about a quarter too high, and absorption near the edge was often only half the measured."}, "notes": ["The onsets share the error of HSE06's gap. In our tests on 35 oxides of early transition metals to which it gave over 4 eV, HSE06's gap was always wider than the measured one, mostly an edge of absorption, by 1.0 eV on average.", "The remaining notes are on the crystal's structure and ground state.", "In a wide-gap oxide of Ti, V, Nb, Ta, Mo or W, the gap in r²SCAN is typically 0 to 15% below the measured edge of absorption, by our tests."], "structure": {"cell": {"a": 8.681, "c": 4.549}, "sites": [["Mg", "1a", 0, 0, 0], ["Mg", "2d", "1/3", "2/3", 0.4937], ["Ta", "3e", 0.636, 0, 0], ["Ta", "3f", 0.301, 0, 0.5], ["O", "6g", 0.1017, 0.5414, 0.7379], ["O", "6g", 0.1095, 0.8793, 0.7647], ["O", "6g", 0.2109, 0.779, 0.2584]], "relaxed_in": "r²SCAN", "starting_structure": "a calculated one from the Alexandria database"}, "values": {"refractive_index_at_long_wavelengths": 2.12, "electronic_permittivity": 4.49, "refractive_index_at_589_nm": 2.17, "refractive_index_at_589_nm_by_polarisation": {"across c": 2.14, "along c": 2.23}, "birefringence_at_long_wavelengths": 0.075, "birefringence_at_589_nm": 0.088, "abbe_number": 31, "onset_of_direct_absorption_at_1_per_μm_eV": 5.17, "onset_above_band_gap_eV": 0.04, "onset_of_direct_absorption_at_10_per_μm_eV": 5.36, "direct_absorption_at_589_nm_per_μm": 0, "efficiency_of_an_ideal_solar_cell_0.5_μm_thick_by_direct_absorption_percent": 0.0}, "measured": ["Measured on MgTa2O6 (P42/mnm): refractive index 2.18 (along c, direct focusing in a polarizing microscope).", "Measured on MgTa2O6 (P42/mnm): refractive index 2.07 (in the basal plane, direct focusing in a polarizing microscope)."], "ground_state": {"method": "r²SCAN", "program": "dft", "energy_above_hull_meV_per_atom": 20, "magnetic_order": "none"}, "notes_on_the_results": {"notes": ["Every transition is moved up by 1.07 eV, which makes the least direct gap 5.17 eV, as in HSE06. The band gap in HSE06 is 5.13 eV, and without phonons nothing is absorbed between the two.", "The transition across r²SCAN's least direct gap, at M, is weak: its Kane energy 2|p|²/m is 0.27 eV, as a mean over polarisations (0.21 across c and 0.38 along c). That is summed over the 2 transitions within about 0.03 eV of the lowest. The first transition at that point whose mean Kane energy is 1 eV or more lies 1.63 eV higher.", "The polarisations' onsets lie close together: their spread, from where one reaches 1 per μm to where all do, is 0.01 eV.", "Up to 12 eV, the mean ε₂, smoothed, has peaks of 8.3 at 7.1 eV and 4.8 at 11.4 eV.", "The remaining notes are on the crystal's structure and ground state.", "The crystal lies 20 meV per atom above another structure of this formula, one built by analogy with a form of CdTa₂O₆, in space group Pbcn.", "Another structure of this formula, a measured one (COD 2002433) in space group P4_2/mnm, lies 14 meV per atom below the crystal."]}, "run_times": {"this_property": ["HSE06 single point with band energies (27 atoms, 36 k-points, bands at 5 k-points): 42 s on 16 vCPUs (AMD EPYC).", "r²SCAN single point with independent-particle optics, 2 runs (27 atoms, 72 k-points): 45 s (1 k-point for the optics, 73 empty bands) and 48 min (100 empty bands) on 4 vCPUs (AMD EPYC).", "Together these used 3.4 vCPU-hours."]}}